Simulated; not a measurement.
{"formula": "C3H6N4O5", "space_group": "P2_1/c", "property": "spin–orbit splittings at the band edges", "method": {"name": "r²SCAN with spin–orbit coupling", "program": "dft", "known_error": "In our tests on 11 semiconductors with no atom heavier than tellurium, r²SCAN's split-off energies were typically 5% under the measured ones (in Carrier and Wei, arXiv:cond-mat/0403409), while its gaps are usually too narrow, and its spin splittings have had only one test against measurement (Sakano et al., arXiv:1205.3005)."}, "notes": ["The bands, and so the gap, were made self-consistent with spin–orbit coupling, with no atom moved.", "The crystal has an inversion, which with time reversal keeps every level twofold, so no band's spins are split.", "Coordinates of k are in the reciprocal axes of the conventional cell.", "The remaining notes are on the crystal's structure and ground state.", "In a crystal of molecules, the gap in r²SCAN+rVV10 was typically 35 to 45% narrower than by G₀W₀ in our tests."], "values": {"r²SCAN_gap_without_the_coupling_eV": 3.94, "r²SCAN_gap_with_the_coupling_eV": 3.94, "valence_top_at": "near k = (0.56, 0, −0.24)", "conduction_bottom_at": "Γ", "valence_spin_splitting_meV": 0, "valence_spin_splitting_coefficient_α_eV_Å": 0, "conduction_spin_splitting_meV": 0, "conduction_spin_splitting_coefficient_α_eV_Å": 0}, "structure": {"cell": {"a": 5.736, "b": 16.766, "c": 7.199, "beta": 114.67}, "sites": [["C", "4e", 0.0724, 0.0642, 0.3298], ["C", "4e", 0.272, 0.195, 0.3871], ["C", "4e", 0.3429, 0.0998, 0.6638], ["H", "4e", 0.013, 0.0144, 0.2246], ["H", "4e", 0.0911, 0.5901, 0.1507], ["H", "4e", 0.1075, 0.2226, 0.4], ["H", "4e", 0.1795, 0.1232, 0.6879], ["H", "4e", 0.3696, 0.2374, 0.331], ["H", "4e", 0.4893, 0.0771, 0.805], ["O", "4e", 0.1558, 0.631, 0.7078], ["O", "4e", 0.22, 0.7159, 0.9525], ["O", "4e", 0.2627, 0.0371, 0.5188], ["O", "4e", 0.2854, 0.0366, 0.0736], ["O", "4e", 0.4642, 0.1533, 0.1225], ["N", "4e", 0.1747, 0.1277, 0.2479], ["N", "4e", 0.2954, 0.6703, 0.8559], ["N", "4e", 0.3206, 0.1038, 0.1445], ["N", "4e", 0.4436, 0.1667, 0.5901]], "relaxed_in": "r²SCAN+rVV10", "starting_structure": "a measured one from the Crystallography Open Database"}, "ground_state": {"method": "r²SCAN+rVV10", "program": "dft", "energy_above_hull_meV_per_atom": 612, "magnetic_order": "none"}, "notes_on_the_results": {"notes": ["Without the coupling, neither edge is a threefold level that lies clear of the other bands, so no split-off energy is given."]}, "run_times": {"this_property": ["r²SCAN single point, 2 runs (72 atoms): 12 s (16 k-points) and 31 s (84 k-points) on 16 vCPUs (Intel Xeon).", "r²SCAN single point with band energies, 2 runs (72 atoms, 16 k-points): 24 s (bands at 58 k-points) and 24 s (bands at 26 k-points) on 16 vCPUs (Intel Xeon).", "r²SCAN+SOC single point with band energies (72 atoms, 16 k-points, with a search for the band edges over many further k-points): 93 s on 16 vCPUs (Intel Xeon).", "Together these used 49 vCPU-minutes."]}}